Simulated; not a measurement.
{"formula": "Gd6UO12", "space_group": "R-3", "property": "band gap", "method": {"name": "HSE06, without phonons or spin–orbit coupling, but for the values that name the coupling", "program": "dft", "known_error": "In our three tests on gaps that end in an empty f level, HSE06 without spin–orbit coupling lay 0 to 1.1 eV above the measured optical gap."}, "notes": ["HSE06's band edges were sought on its k-mesh, at points where the ground state's bands lie at or near their edges, and where its own levels pointed to a narrower gap. So a place that symmetry doesn't fix is usually taken from those bands, and is only rough.", "That is with the moments along c, and is only an estimate, since a magnet's band edges may be other states in the two methods.", "Coordinates of k are in the reciprocal axes of the conventional cell.", "The remaining notes are on the crystal's structure and ground state.", "r²SCAN can choose the wrong magnetic order, or give one to a crystal that really has none."], "values": {"band_gap_eV": 3.6, "gap_type": "indirect", "valence_top_at": "near k = (0.52, 0.25, 0.1)", "conduction_bottom_at": "zone-boundary point k = (0, 1, 0.5)", "least_direct_gap_eV": 3.64, "least_direct_gap_at": "near k = (0.52, 0.25, 0.1)", "band_gap_with_spin_orbit_eV": 3.47}, "structure": {"cell": {"a": 10.075, "c": 9.522}, "sites": [["Gd", "18f", 0.0399, 0.2524, 0.6427], ["U", "3a", 0, 0, 0], ["O", "18f", 0.0321, 0.2217, 0.3991], ["O", "18f", 0.0378, 0.1947, 0.8889]], "relaxed_in": "r²SCAN", "starting_structure": "a guess, made by putting other elements into another crystal's structure, and relaxing or resizing it with learned potentials"}, "ground_state": {"method": "r²SCAN", "program": "dft", "energy_above_hull_meV_per_atom": 0, "band_gap_eV": 1.96, "band_gap_with_spin_orbit_eV": 1.83, "magnetic_order": "antiferromagnetic"}, "notes_on_the_results": {"notes": ["The gap with spin–orbit coupling is HSE06's, less the 0.13 eV that the coupling takes from the gap in r²SCAN on this structure."]}, "run_times": {"this_property": ["HSE06 single point with band energies (19 atoms, 28 k-points, bands at 3 k-points, spin-polarised): 4.1 min on 16 vCPUs (Intel Xeon)."]}}